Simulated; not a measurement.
{"formula": "Mg3RhIr2Ga3", "space_group": "P-62m", "property": "relaxed structure and formation energy", "method": {"name": "r²SCAN", "program": "our DFT code", "known_error": "On alloys and other crystals with few anions or none in our tests, it missed measured formation enthalpies by 0.05 eV per atom and volumes by 1.5% on average. Its competing phases and elements may have used any of our builds. Put on one zero, their energies agreed within 0.13 meV per atom in nine of ten, but about one magnetic run in fifty ended in another state."}, "notes": ["A learned potential took the relaxation's first steps, and DFT finished it. No distortion of lower symmetry was looked for, except any that an order of spins or orbitals brings, so the crystal may be unstable against one.", "The values with spin–orbit coupling rest on a further run, with no atom moved. All the others leave it out. In our tests on six compounds, our DFT code and VASP differed by 0.01 eV per atom on average in the coupling's effect on the formation energy.", "The hull is built from a list of measured and predicted phases of these elements, in the same method. Most of those were relaxed by a learned potential and then loosely by DFT, which in a few left the potential's cell as it was.", "In our tests the cohesive energies of 22 transition metals missed by 0.4 eV per atom on average, and a compound carries its elements' errors in proportion.", "The states at the Fermi level are averaged over about 0.1 eV.", "The formation energy is relative to hcp Mg, fcc Rh, fcc Ir and α-Ga.", "Our list of phases has no other structure of this formula, so none was compared."], "structure": {"cell": {"a": 7.256, "c": 3.053}, "sites": [["Mg", "3f", 0.3797, 0, 0], ["Rh", "1a", 0, 0, 0], ["Ir", "2d", "1/3", "2/3", 0.5], ["Ga", "3g", 0.7107, 0, 0.5]], "relaxed_in": "r²SCAN", "before_relaxation": {"source": "a calculated one from the Alexandria database", "space_group": "P-62m", "cell": {"a": 7.342, "c": 3.065}, "sites": [["Mg", "3f", 0.3795, 0, 0], ["Rh", "1a", 0, 0, 0], ["Ir", "2d", "1/3", "2/3", 0.5], ["Ga", "3g", 0.7101, 0, 0.5]]}}, "values": {"formation_energy_eV_per_atom": -0.515, "energy_above_hull_meV_per_atom": 64, "cohesive_energy_eV_per_atom": 4.22, "band_gap_eV": 0.0, "states_at_fermi_level_per_eV_per_atom": 0.37, "unenhanced_sommerfeld_coefficient_mJ_per_K2_per_mol_of_atoms": 0.88, "density_g_per_cm3": 9.18, "volume_Å3_per_atom": 15.46, "magnetic_order": "none", "formation_energy_with_spin_orbit_eV_per_atom": -0.503, "band_gap_with_spin_orbit_eV": 0.0, "states_at_fermi_level_with_spin_orbit_per_eV_per_atom": 0.38, "dimensions_of_bonding": 3, "is_polar": false, "nearest_neighbours_Å": {"Ir–Ga": 2.59, "Rh–Ga": 2.6, "Mg–Ir": 2.73}, "neighbours": {"Mg": "4 Ir at 2.73 Å, 1 Rh at 2.75 Å, 6 Ga (2 at 2.85 and 4 at 2.92 Å) and 2 Mg at 3.05 Å", "Rh": "6 Ga at 2.60 Å, 3 Mg at 2.75 Å and 2 Rh at 3.05 Å", "Ir": "3 Ga at 2.59 Å, 6 Mg at 2.73 Å and 2 Ir at 3.05 Å", "Ga": "2 Ir at 2.59 Å, 2 Rh at 2.60 Å, 6 Mg (2 at 2.85 and 4 at 2.92 Å) and 2 Ga at 3.05 Å [anticuboctahedron]"}, "lowest_mixture_of_other_formulas": [{"formula": "Mg3Ir2Ga3", "space_group": "P3m1", "share_of_atoms": 0.407, "formation_energy_eV_per_atom": -0.528, "structure_is_from": "our own calculations"}, {"formula": "Mg2IrGa", "space_group": "P6_3/mmc", "share_of_atoms": 0.259, "formation_energy_eV_per_atom": -0.508, "structure_is_from": "Alexandria"}, {"formula": "MgRh3Ga2", "space_group": "P-3m1", "share_of_atoms": 0.222, "formation_energy_eV_per_atom": -0.778, "structure_is_by_analogy": true}, {"formula": "MgIr4Ga3", "space_group": "R-3m", "share_of_atoms": 0.111, "formation_energy_eV_per_atom": -0.534, "structure_is_by_analogy": true}], "energy_above_that_mixture_meV_per_atom": 64}, "notes_on_the_results": {"notes": ["No lower state came from starting with parallel spins."]}, "run_times": {"relaxation_and_ground_state": ["The learned potential PET-MAD, first guess at the structure, which DFT may not use (9 atoms): 13 s on 4 vCPUs (AMD EPYC).", "Our DFT code, r²SCAN single point, 5 runs (9 atoms): from 9 s (300 k-points, light settings) to 19 s (300 k-points, spin-polarised, light settings) on 4 vCPUs (AMD EPYC), summing to 72 s.", "Our DFT code, r²SCAN relaxation (9 atoms, 300 k-points, 6 steps): 18 s on 4 vCPUs (AMD EPYC).", "Our DFT code, r²SCAN single point with band energies (9 atoms, 468 k-points, bands at 152 k-points): 13 s on 16 vCPUs (AMD EPYC).", "Our DFT code, r²SCAN single point with density of states (9 atoms, 160 k-points, 1,280-point k-mesh for the density of states): 17 s on 4 vCPUs (AMD EPYC).", "Our DFT code, r²SCAN+SOC single point with density of states (9 atoms, 160 k-points, 1,280-point k-mesh for the density of states): 22 s on 16 vCPUs (AMD EPYC).", "Together these used 17 vCPU-minutes."]}}